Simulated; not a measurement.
{"film": "amorphous CaMgSi₂O₆", "guest": "Cd", "charge": "+2", "method": "Plane-wave PAW DFT in our DFT code, at Γ, in fixed periodic cells with one added atom of the guest. Many starts were proposed by a learned potential, and r²SCAN found every structure here, with a cutoff of 330 eV, coarse grids and a held total spin. Energies are single points at those structures, with a free spin and the program's search for lower electronic states, in r²SCAN, r²SCAN+rVV10 and PBEsol at 570 eV, and in HSE06 and DD-PBE0 at 510 eV. (The cutoffs are smooth, and the program's warnings quote their upper ends, 10% higher.) Another method may prefer another site, spin or path than r²SCAN's. DD-PBE0 is PBE0 with 1/ε∞ of exact exchange, here 0.38. A full shell with a wide gap was tested for a magnetic state only in r²SCAN. There is no spin–orbit coupling, and no thermal or zero-point term. A cell's highest filled and lowest empty Kohn–Sham levels are given where they lie at the guest, shifted for its images, which can put them outside the gap.", "cells": "The film is modelled by 6 periodic cells, with no surface, which were chosen from 8 for a low energy, a wide gap and few dangling bonds. First the learned potential PET-MAD-S 1.6 quenched them from the melt at a median rate of about 70 K/ps, with springs to keep hot anions from pairing. r²SCAN, in an earlier build of our DFT code, then aged each by keeping whichever of over 100 local disturbances lowered it, and r²SCAN+rVV10 relaxed it to zero stress. This record uses 2 of them.", "check_against_measurements": "This film and charge haven't been checked. In the method's main check, which it missed, singly charged ions' barriers in SiO₂ and As₂Se₃ were about a quarter too low. Six looser comparisons were from 56% too low to 31% too high, and four disputed or doubtful measurements were missed by factors of 2 to 9.", "known_errors": "Cells' barriers scatter by a median 21% of their mean. A missed chain leaves a barrier too high, and a missed site too low. Searched twice as hard from another seed, 11 barriers under 2.8 eV moved by a mean of 7% (37% at worst). Higher ones are usually too high: 11 moved by a mean of 12% (39% at worst), mostly downwards. The RPA, at r²SCAN's structures, differed from 113 full shells' barriers by a mean of 4%, and VASP's r²SCAN from 14 barriers by 1%. In cells four times as large, 9 barriers at charge +1 moved by a mean of 1.4%, and 3 other saddles weren't found again. Real films have rarer and deeper traps, and other defects, than a few small cells do.", "film_alone": {"atoms_in_a_cell": {"Ca": 11, "Mg": 11, "O": 66, "Si": 22}, "density_g_per_cm3": 2.88, "r²SCAN_permittivity_at_Γ_as_a_median_of_three_cells": {"static": 7.91, "optical": 2.63}, "gap_at_Γ_eV": {"r²SCAN": 4.8, "r²SCAN+rVV10": 4.7, "PBEsol": 4.13, "HSE06": 5.9, "DD-PBE0": 7.95}}, "definitions": "A cell's barrier is the highest top on the lowest chain of hops found that takes the guest from its lowest site to a site at least 10 Å away, and counts from the lowest site. The search, in r²SCAN, pulled the guest from the low sites in many directions, ran elastic bands between some of them, converged the saddles that mattered, and relaxed to both sides of each. The other methods were run only at the first site and r²SCAN's one or two highest tops, so they can miss their own highest. It's that atom's own barrier, with no field and no other defect. The charge is the whole cell's, and the barrier has no correction for its images. The film's strain energy is that of its atoms as they stand, with the guest taken away, over the untouched film. Its lasting change compares the last site with the first, each emptied and relaxed. Two of the film's atoms count as bonded up to 0.33 Å over their covalent radii's sum, unless both are Si, Ge, B or P and they share two or more N, O or C neighbours. A bond is listed as broken or made only if their distance also changes by over 0.5 Å, and a metal's contacts with metals, Si or Ge aren't listed.", "this_charge's_mean_energy_over_the_stablest_at_mid-gap_eV": {"r²SCAN": 0.0, "HSE06": 0.0}, "methods_spread_percent_of_r²SCAN's": 9, "methods_agree_on_the_cells'_order": true, "rates": {"about": "log₁₀ of the rate a second of such a move, from each method's mean barrier, with an assumed prefactor of 10¹³ a second, no field, and the film and the charge unchanged. An error of 0.2 eV is 1.5 powers of ten at 400 °C.", "100 °C": {"r²SCAN": -18.6, "r²SCAN+rVV10": -19.0, "PBEsol": -16.2, "HSE06": -17.3, "DD-PBE0": -16.7, "r²SCAN's_slowest_and_fastest_cells": [-19.2, -18.0]}, "400 °C": {"r²SCAN": -4.5, "r²SCAN+rVV10": -4.7, "PBEsol": -3.2, "HSE06": -3.8, "DD-PBE0": -3.5, "r²SCAN's_slowest_and_fastest_cells": [-4.8, -4.2]}}, "by_cell": {"cell 1": {"search": "5 paths that a learned potential proposed, 342 pulls and 8 bands met 115 sites and 43 converged saddles, in 13,244 force calls, of which the last 3,939 gained little or nothing.", "r²SCAN": {"first_site": {"film's_bonds_changed": {"broken": {"Ca–O": 1, "Mg–O": 2}, "made": {"Mg–O": 2}}, "neighbours_Å": "O 2.21, O 2.27, O 2.33, O 2.42, O 2.62", "guest's_Bader_charge_e": 1.38, "cell's_moment_μB": 0, "film's_strain_energy_eV": 2.69, "atoms_within_3.6_Å_of_the_guest_xyz": "O 2.09 0.11 0.70; O -0.05 -1.62 -1.59; O -0.79 1.80 -1.25; O -0.87 -0.73 2.14; O -0.09 2.17 1.47; O -2.74 0.37 0.68; Si -2.37 -0.89 1.57; O 1.75 -2.45 0.60; Si -1.29 -1.38 -2.57; Si 2.79 -1.32 1.12; Mg -0.39 0.91 3.16; Si 0.23 3.07 -1.22; O -2.63 -1.07 -1.72; Mg 2.45 2.05 1.01; O 1.69 2.92 -0.60; Mg 1.48 -2.89 -1.32; Ca -2.34 2.60 0.40; O -2.60 -2.32 0.86; O -1.12 0.05 -3.42"}, "highest_top": {"distance_from_the_lowest_site_Å": 6.6, "film's_bonds_changed_since_then": {"broken": {"Ca–O": 12, "Mg–O": 3}, "made": {"Ca–O": 10, "Mg–O": 4}}, "neighbours_Å": "O 2.09, O 2.14, O 2.23, O 2.57", "guest's_Bader_charge_e": 1.33, "cell's_moment_μB": 0, "lowest_empty_level": {"over_the_film's_valence_edge_eV": 3.11, "share_on_the_guest": 0.35}, "film's_strain_energy_eV": 4.51, "atoms_within_3.6_Å_of_the_guest_xyz": "O -1.52 0.82 -1.17; O 1.03 -1.87 0.08; O 1.71 0.95 -1.08; O -1.11 1.89 1.35; O 2.02 -0.18 2.36; Mg 1.39 0.17 -2.80; Ca 0.19 1.12 2.94; Si -1.79 0.18 -2.62; Si 1.09 -2.77 -1.28; O 1.04 -1.75 -2.53; Mg 1.59 -2.15 1.87; O -1.92 -0.99 2.53; Si 1.80 2.54 -1.22; O 0.78 3.30 -0.29; Ca -1.44 3.09 -0.64; O -0.43 0.35 -3.54"}, "hops": [{"top_eV": 1.82, "neighbours_at_the_top_Å": "O 2.11, O 2.12, O 2.19", "next_site_eV": 0.23, "neighbours_there_Å": "O 2.17, O 2.23, O 2.24, O 2.31", "guest_moves_Å": 4.2, "film's_largest_move_Å": 2.8, "lesser_sites_passed": 4}, {"top_eV": 1.07, "neighbours_at_the_top_Å": "O 2.07, O 2.08, O 2.42", "next_site_eV": 0.86, "neighbours_there_Å": "O 2.16, O 2.18, O 2.27, O 2.52", "guest_moves_Å": 2.1, "film's_largest_move_Å": 0.6}, {"top_eV": 1.24, "neighbours_at_the_top_Å": "O 2.20, O 2.23, O 2.33, O 2.38, O 2.45", "next_site_eV": 0.82, "neighbours_there_Å": "O 2.18, O 2.23, O 2.34, O 2.38, O 2.42", "guest_moves_Å": 0.5, "film's_largest_move_Å": 2.3}, {"top_eV": 1.39, "neighbours_at_the_top_Å": "O 2.06, O 2.12, O 2.23", "next_site_eV": 0.25, "neighbours_there_Å": "O 2.21, O 2.24, O 2.28, O 2.44, O 2.69", "guest_moves_Å": 2.9, "film's_largest_move_Å": 1.5, "lesser_sites_passed": 1}, {"top_eV": 1.72, "neighbours_at_the_top_Å": "O 2.13, O 2.16, O 2.33, O 2.42, Ca 2.79", "next_site_eV": 0.45, "neighbours_there_Å": "O 2.22, O 2.25, O 2.25, O 2.43", "guest_moves_Å": 4.0, "film's_largest_move_Å": 3.6, "lesser_sites_passed": 4}, {"top_eV": 2.38, "neighbours_at_the_top_Å": "O 2.09, O 2.14, O 2.23, O 2.57", "next_site_eV": 1.68, "neighbours_there_Å": "O 2.24, O 2.31, O 2.35, O 2.35, O 2.44, O 2.49, O 2.50, Si 2.54", "guest_moves_Å": 7.6, "film's_largest_move_Å": 0.5, "lesser_sites_passed": 5}], "film's_bonds_changed_at_the_end": {"broken": {"Ca–O": 4, "Mg–O": 3}, "made": {"Ca–O": 7, "Mg–O": 2}}, "lasting_change_in_the_film_eV": -0.42}}, "cell 2": {"search": "5 paths that a learned potential proposed, 1322 pulls (105 of them drawing together atoms of the film that had lost a bond) and 52 bands met 348 sites and 110 converged saddles, in 50,797 force calls, of which the last 7,218 gained little or nothing. It had gone on from a lower site that was found after it first ended.", "r²SCAN": {"lowest_site": {"film's_bonds_changed": {"broken": {"Ca–O": 18, "Mg–O": 13, "Si–O": 3}, "made": {"Ca–O": 21, "Mg–O": 17, "Si–O": 2}}, "neighbours_Å": "O 2.18, O 2.28, O 2.35, O 2.36, O 2.55, O 2.60", "guest's_Bader_charge_e": 1.38, "cell's_moment_μB": 0, "film's_strain_energy_eV": 2.4, "atoms_within_3.6_Å_of_the_guest_xyz": "O -0.89 -1.56 1.23; O 1.67 -1.36 -0.75; O 1.75 1.40 0.71; O 0.75 1.49 -1.67; O -1.61 1.97 0.08; O -1.49 -0.91 -1.92; Si 1.98 2.05 -0.77; Si -2.44 -1.93 0.90; Mg -1.03 2.53 -1.80; Ca 0.36 -3.38 -0.03; O -3.43 -0.80 0.36"}, "highest_top": {"distance_from_the_lowest_site_Å": 5.1, "film's_bonds_changed_since_then": {"broken": {"Ca–O": 8, "Mg–O": 6}, "made": {"Ca–O": 6, "Mg–O": 4}}, "neighbours_Å": "O 2.13, O 2.23, O 2.29, O 2.36, O 2.44, Ca 2.92", "guest's_Bader_charge_e": 1.35, "cell's_moment_μB": 0, "film's_strain_energy_eV": 4.76, "atoms_within_3.6_Å_of_the_guest_xyz": "O -0.49 1.36 1.56; O 1.99 -0.58 0.81; O 0.43 2.00 -1.03; O -1.45 -0.75 -1.71; O -0.76 -2.00 1.18; Ca 0.31 -2.77 -0.84; Mg -0.93 2.91 0.21; O -2.23 2.02 -1.09; Si 0.26 1.32 2.97; Mg -1.43 1.24 -2.72; O 1.80 0.65 -2.75; Si 1.30 2.16 -2.36; Si 2.72 -1.93 1.24"}, "hops": [{"top_eV": 2.18, "neighbours_at_the_top_Å": "O 2.07, O 2.18, O 2.25, O 2.51", "next_site_eV": 0.7, "neighbours_there_Å": "O 2.15, O 2.19, O 2.24, O 2.39, O 2.55", "guest_moves_Å": 3.3, "film's_largest_move_Å": 2.9, "lesser_sites_passed": 2}, {"top_eV": 0.97, "neighbours_at_the_top_Å": "O 2.12, O 2.17, O 2.22, O 2.44, O 2.57", "next_site_eV": 0.28, "neighbours_there_Å": "O 2.12, O 2.18, O 2.26, O 2.40, O 2.54", "guest_moves_Å": 0.3, "film's_largest_move_Å": 1.8}, {"top_eV": 2.3, "neighbours_at_the_top_Å": "O 2.13, O 2.23, O 2.29, O 2.36, O 2.44, Ca 2.92", "next_site_eV": 0.38, "neighbours_there_Å": "O 2.23, O 2.25, O 2.27, O 2.35, O 2.55", "guest_moves_Å": 3.9, "film's_largest_move_Å": 3.6, "lesser_sites_passed": 4}, {"top_eV": 2.28, "neighbours_at_the_top_Å": "O 2.12, O 2.17, O 2.30, O 2.44, Ca 3.25", "next_site_eV": 1.49, "neighbours_there_Å": "O 2.13, O 2.20, O 2.22, O 2.60", "guest_moves_Å": 3.0, "film's_largest_move_Å": 3.1, "lesser_sites_passed": 4}], "film's_bonds_changed_at_the_end": {"broken": {"Ca–O": 8, "Mg–O": 3}, "made": {"Ca–O": 3, "Mg–O": 2}}, "lasting_change_in_the_film_eV": 1.22}}}, "doubts": ["Some of these results are doubtful; see the notes after them."], "notes_on_the_results": {"doubts": ["In cell 2 the guest leaves the film damaged, so a lower way probably exists, which may be a collective one.", "In the single step over the highest top in cell 2, one of the film's atoms moves 2.0 Å, and the guest only 0.4 Å. That may be what frees the guest, or a lower chain may avoid it."]}, "run_times": ["further relaxations at one charge, in r²SCAN at the searches' cutoff, in our DFT code, 2 runs (111 atoms): 64 to 120 s each on one H100.", "a stretch of the search for hops, in r²SCAN at the searches' cutoff, in our DFT code, 9 runs (111 atoms): 320 to 1,927 s each on one H100.", "searches for saddles and their ends with a learned potential, and not DFT, 6 runs (111 atoms): 197 to 594 s each on one shared H100.", "saddles from proposed paths, in r²SCAN at the searches' cutoff, in our DFT code, 3 runs (111 atoms): 77 to 112 s each on one H100.", "relaxations of the film with the guest taken out, in r²SCAN at the searches' cutoff, in our DFT code, 4 runs (110 atoms): 178 to 401 s each on 4 vCPUs (AMD EPYC 9755).", "single points in r²SCAN, with the search for lower states, in our DFT code, 10 runs (110 to 111 atoms): 113 to 437 s each on 8 vCPUs (AMD EPYC 9755).", "bands that could complete a lower chain, in r²SCAN at the searches' cutoff, in our DFT code, 2 runs (111 atoms): 47 to 54 s each on one H100.", "single points in r²SCAN, then r²SCAN+rVV10, then PBEsol, with the search for lower states, in our DFT code, 5 runs (111 atoms): 70 to 136 s each on 8 vCPUs (AMD EPYC 9755).", "single points in HSE06, then DD-PBE0, with the search for lower states, in our DFT code, 5 runs (111 atoms): 16 to 28 s each on one H100."]}